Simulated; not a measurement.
{"formula": "Ba6Au2N", "space_group": "P2_1/c", "property": "electric field gradients and quadrupole couplings", "method": {"name": "r²SCAN", "program": "dft", "known_error": "These runs use the DFT code's usual PAW data, as the ground state did."}, "notes": ["The gradients are for atoms at rest. Vzz is the tensor's principal value of largest size. A coupling is the size of eQVzz/h, for the isotope's tabulated quadrupole moment Q (Stone, IAEA, INDC(NDS)-0833, 2021). A site's number counts its element's sites in the structure's order.", "Spin–orbit coupling is left out, which can move the gradients at and beside Au. In our tests it moved some heavy elements' by next to nothing, and Bi's in Bi₂Se₃ by over half.", "The gradients are those of the magnetic state, whose order, uneven filling of the orbitals or slight distortion can give a site a gradient or an asymmetry that the structure's symmetry forbids. Where it makes a site's atoms differ, the largest is given. An NQR line leaves out the hyperfine field of that order, which would split it.", "The remaining notes are on the crystal's structure and ground state.", "r²SCAN can give a metal moments that are too large, or that the real one lacks, and can choose the wrong order."], "caution": "Some of these results are doubtful; see the notes after them.", "structure": {"cell": {"a": 7.658, "b": 8.455, "c": 13.195, "beta": 124.83}, "sites": [["Ba", "4e", 0.1237, 0.0332, 0.2363], ["Ba", "4e", 0.214, 0.7075, 0.0566], ["Ba", "4e", 0.355, 0.1624, 0.0572], ["Au", "4e", 0.2912, 0.1025, 0.7496], ["N", "2a", 0, 0, 0]], "relaxed_in": "r²SCAN", "starting_structure": "a calculated one from the Alexandria database"}, "values": {"sites": {"Ba1": {"Vzz_1e21_V_per_m2": -11.4, "asymmetry": 0.55, "isotope": "137Ba", "quadrupole_coupling_size_MHz": 65.0, "highest_NQR_line_MHz": 34.1}, "Ba2": {"Vzz_1e21_V_per_m2": -14.6, "asymmetry": 0.64, "isotope": "137Ba", "quadrupole_coupling_size_MHz": 83.1, "highest_NQR_line_MHz": 44.3}, "Ba3": {"Vzz_1e21_V_per_m2": -12.2, "asymmetry": 0.44, "isotope": "137Ba", "quadrupole_coupling_size_MHz": 69.5, "highest_NQR_line_MHz": 35.9}, "Au": {"Vzz_1e21_V_per_m2": 14.8, "asymmetry": 0.62, "Vzz_axis": "towards a neighbouring Ba", "isotope": "197Au", "quadrupole_coupling_size_MHz": 196, "highest_NQR_line_MHz": 104}, "N": {"Vzz_1e21_V_per_m2": 0.72, "asymmetry": 0.88, "isotope": "14N", "quadrupole_coupling_size_MHz": 0.355, "highest_NQR_line_MHz": 0.344}}}, "ground_state": {"method": "r²SCAN", "program": "dft", "energy_above_hull_meV_per_atom": 17, "magnetic_order": "ferromagnetic", "kind_of_order_is_decided_in_this_method": false}, "notes_on_the_results": {"notes": ["The gradient at Au is less sure than the known error says. Those of linear gold(I) were 11 to 38% too small, and those of square-planar gold(III) up to 1.9 mm/s off, most of all where the measured one is near zero.", "At Ba1, Ba2, Ba3 and N, a coarser mesh of k-points may change the gradient by up to a quarter, or by 0.04 × 10²¹ V/m² where it is small.", "Where the asymmetry is near 1, Vzz's sign and axis say little.", "The remaining notes are on the crystal's structure and ground state.", "The magnetic order is undecided, since a rougher run with opposed spins, which are slight within the atomic spheres, ended near or below parallel spins and wasn't followed up."]}, "run_times": {"this_property": ["r²SCAN single point with electric field gradients (18 atoms, 294 k-points, spin-polarised): 15 min on 16 vCPUs (Intel Xeon).", "r²SCAN single point with electric field gradients on a coarser k-mesh as a check (18 atoms, 140 k-points, spin-polarised): 7.5 min on 16 vCPUs (Intel Xeon).", "Together these used 5.9 vCPU-hours."]}}